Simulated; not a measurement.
{"formula": "Sr3Fe2PdO9", "space_group": "P-3m1", "property": "plasma frequency and Fermi velocity", "method": {"name": "r²SCAN+U (U = 2.5 eV on Fe)", "program": "The DFT code and BoltzTraP2 26.3.1", "known_error": "In our tests on 28 metals, its plasma frequencies missed the measured ones by 13% in the median and were mostly too high, most of all in the magnets Fe and FeSn, at 1.7 and 2.6 times the measured."}, "notes": ["BoltzTraP2 interpolated the bands from 394 irreducible k-points. The sums over the Fermi surface are at 300 K, without spin–orbit coupling. The plasma frequency is Drude's, unscreened. All electrons are taken to have one mean free path λ, which isn't calculated. Correlations that make electrons heavier are left out.", "These figures depend on the U, and this method can leave a real Mott insulator metallic.", "These are the figures of the magnetic order that is given, and can change much with that order.", "The remaining notes are on the crystal's structure and ground state.", "r²SCAN+U can choose the wrong magnetic order, or give one to a crystal that really has none."], "caution": "The crystal's structure or ground state is in some doubt; see the notes after the results.", "structure": {"cell": {"a": 5.488, "c": 6.728}, "sites": [["Sr", "1a", 0, 0, 0], ["Sr", "2d", "1/3", "2/3", 0.3368], ["Fe", "2d", "1/3", "2/3", 0.8368], ["Pd", "1b", 0, 0, 0.5], ["O", "3e", 0.5, 0, 0], ["O", "6i", 0.1694, 0.8306, 0.6717]], "relaxed_in": "r²SCAN+U (U = 2.5 eV on Fe)", "starting_structure": "a calculated one from the Alexandria database"}, "values": {"plasma_frequency_eV": 1.84, "rms_fermi_velocity_1e5_m_per_s": 2.16, "resistivity_times_mean_free_path_1e-16_ohm_m2": 46.6, "lowest_plasma_frequency_eV": 1.72, "highest_plasma_frequency_eV": 1.89, "resistivity_times_mean_free_path_along_best_axis_1e-16_ohm_m2": 44.9, "resistivity_times_mean_free_path_along_worst_axis_1e-16_ohm_m2": 50.5, "spin_polarisation_of_current_percent": 75}, "ground_state": {"method": "r²SCAN+U", "program": "dft", "energy_above_hull_meV_per_atom": 35, "magnetic_order": "ferromagnetic"}, "notes_on_the_results": {"notes": ["The plasma frequency is 1.89 eV in the ab plane and 1.72 along c, with a root mean square of 1.84.", "The resistivity times λ is 44.9 × 10⁻¹⁶ Ω m² in the ab plane and 50.5 along c, with a harmonic mean of 46.6.", "The mean plasma frequency is 1.72 eV for the majority spin and 0.65 eV for the minority spin, which add in squares. In these sums the two spins have 0.06 and 0.26 states per eV and atom, with root-mean-square velocities of 4.60 and 0.85 × 10⁵ m/s. With one relaxation time, the current's spin polarisation is 75%, in favour of the majority spin.", "The remaining notes are on the crystal's structure and ground state.", "The crystal comes out as a metal with its U, which suits insulators: a U favours moments, and an order of charges or orbitals that would open a gap can be missed."]}, "run_times": {"this_property": ["r²SCAN+U single point with band energies, 5 runs (15 atoms, 1,152 k-points, spin-polarised): from 25 s (bands at 60 k-points) to 52 s (bands at 394 k-points) on 16 vCPUs (AMD EPYC), summing to 3.5 min.", "BoltzTraP2, band interpolation and Boltzmann transport, 3 runs (15 atoms, 12 bands): from 6 s (60 irreducible k-points) to 7 s (394 irreducible k-points) on 4 vCPUs (AMD EPYC), summing to 19 s.", "Together these used 58 vCPU-minutes."]}}